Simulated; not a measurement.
{"formula": "FeP3O9", "space_group": "P-1", "property": "band gap", "method": {"name": "HSE06, without phonons or spin–orbit coupling", "program": "dft", "known_error": "In our tests on 44 magnetic insulators of 3d metals, HSE06 missed the measured gap, mostly an edge of absorption, by 0.7 eV on average, and was usually too wide."}, "notes": ["Whether the gap is direct is judged in the zone of the magnetic cell, which is twice as large as the crystal's primitive cell and folds its bands.", "Excitations within a partly filled d shell can absorb light far below this gap.", "The remaining notes are on the crystal's structure and ground state.", "r²SCAN+U can choose the wrong magnetic order, or give one to a crystal that really has none."], "caution": "The crystal's structure or ground state is in some doubt; see the notes after the results.", "structure": {"cell": {"a": 6.509, "b": 6.937, "c": 7.292, "alpha": 74.26, "beta": 86.77, "gamma": 90.62}, "sites": [["Fe", "2i", 0.1472, 0.0992, 0.1376], ["P", "2i", 0.1295, 0.7584, 0.5473], ["P", "2i", 0.3349, 0.4029, 0.7595], ["P", "2i", 0.3522, 0.9825, 0.7722], ["O", "2i", 0.0579, 0.2372, 0.325], ["O", "2i", 0.1096, 0.8362, 0.3377], ["O", "2i", 0.1695, 0.9373, 0.9193], ["O", "2i", 0.1767, 0.3344, 0.9258], ["O", "2i", 0.2103, 0.5407, 0.5867], ["O", "2i", 0.3093, 0.8886, 0.6033], ["O", "2i", 0.3644, 0.213, 0.6692], ["O", "2i", 0.4463, 0.0881, 0.1534], ["O", "2i", 0.4692, 0.5037, 0.2232]], "relaxed_in": "r²SCAN+U (U = 2.5 eV on Fe)", "starting_structure": "a calculated one from the Alexandria database"}, "values": {"band_gap_eV": 3.43, "gap_type": "indirect", "least_direct_gap_eV": 3.47, "sizes_of_the_largest_moments_within_atomic_spheres_μB": {"Fe": 4.04, "O": 0.1}}, "ground_state": {"method": "r²SCAN+U", "program": "dft", "energy_above_hull_meV_per_atom": 59, "band_gap_eV": 2.28, "magnetic_order": "antiferromagnetic"}, "notes_on_the_results": {"notes": ["The remaining notes are on the crystal's structure and ground state.", "The crystal lies 59 meV per atom above another structure of this formula, a measured one (COD 1520966) in space group Cc."]}, "run_times": {"this_property": ["HSE06 single point with band energies (52 atoms, 12 k-points, bands at 6 k-points, spin-polarised): 67 s on 32 vCPUs (AMD EPYC)."]}}